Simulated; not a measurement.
{"formula": "DyCuW2O8", "space_group": "P-1", "property": "infrared spectrum", "method": {"name": "r²SCAN, from the harmonic vibrations at Γ and the Born charges", "program": "our DFT code", "known_error": "In our tests of r²SCAN on 200 measured infrared and Raman lines of 41 crystals, half of the frequencies were within 1.6% and nine in ten within 7%, soft ones worst, but no intensity was compared with a measurement; none of those tests used our PAW files with 4f in the core."}, "notes": ["By symmetry, the optical modes are 15Ag, seen in Raman spectra alone; and 18Au, seen in infrared spectra alone.", "Only a few kinds of bond are examined in naming a mode's motion, so it may also stretch others.", "The lines are at their harmonic, transverse frequencies. Stability away from Γ wasn't calculated. Intensities are areas, averaged over directions and for a mole of the formula as it's written. A relative one has the largest as 100, and is null where symmetry forbids the line. Only the main shares of the kinetic energy are given.", "The values leave out spin–orbit coupling.", "The remaining notes are on the crystal's structure and ground state.", "Dy is calculated as trivalent, with its 4f electrons held in the core, so their moment and levels are left out. Its PAW file is pslibrary's, regenerated with an added f projector that was set by agreement with VASP.", "r²SCAN binds monovalent Cu in oxides too weakly against divalent Cu and the metal, by about 0.1 eV for each Cu atom in our test against measurement. So it makes Cu₂O unstable against CuO and Cu, though the real one is stable.", "r²SCAN puts Cu's and Ag's filled d levels too high, so such a compound's gap is typically 0.8 to 1.5 eV too narrow, and can close.", "The ground state's values with spin–orbit coupling are our DFT code's without it, plus the changes that VASP finds in r²SCAN, since our DFT code can't add it with our PAW files that hold 4f electrons in the core."], "structure": {"cell": {"a": 5, "b": 6.012, "c": 6.029, "alpha": 109.62, "beta": 91.91, "gamma": 113.22}, "sites": [["Dy", "1a", 0, 0, 0], ["Cu", "1f", 0.5, 0, 0.5], ["W", "2i", 0.2436, 0.4797, 0.6715], ["O", "2i", 0.0061, 0.2544, 0.7868], ["O", "2i", 0.0327, 0.6936, 0.6687], ["O", "2i", 0.4563, 0.2954, 0.5238], ["O", "2i", 0.4907, 0.2661, 0.0711]], "relaxed_in": "r²SCAN", "starting_structure": "a calculated one from the Materials Project"}, "values": {"infrared_active_lines": 18, "strongest_line_cm-1": 792, "its_intensity_km_per_mol": 2824, "total_intensity_km_per_mol": 11089, "highest_polar_longitudinal_frequency_cm-1": 916, "lines": [{"frequency_cm-1": 44, "symmetry": "Au", "relative_intensity": 1, "raman_active": false, "kinetic_energy": "Cu 87%"}, {"frequency_cm-1": 75, "symmetry": "Au", "relative_intensity": 3, "raman_active": false, "kinetic_energy": "Dy 58%, O 20%, W 18%"}, {"frequency_cm-1": 98, "symmetry": "Au", "relative_intensity": 0, "raman_active": false, "kinetic_energy": "Cu 88%"}, {"frequency_cm-1": 110, "symmetry": "Ag", "relative_intensity": null, "raman_active": true, "kinetic_energy": "W 86%"}, {"frequency_cm-1": 132, "symmetry": "Au", "relative_intensity": 11, "raman_active": false, "kinetic_energy": "Dy 64%, O 15%"}, {"frequency_cm-1": 138, "symmetry": "Au", "relative_intensity": 7, "raman_active": false, "kinetic_energy": "Dy 73%"}, {"frequency_cm-1": 140, "symmetry": "Ag", "relative_intensity": null, "raman_active": true, "kinetic_energy": "O 55%, W 45%"}, {"frequency_cm-1": 152, "symmetry": "Ag", "relative_intensity": null, "raman_active": true, "kinetic_energy": "O 58%, W 42%"}, {"frequency_cm-1": 209, "symmetry": "Au", "relative_intensity": 7, "raman_active": false, "kinetic_energy": "O 70%, Cu 23%"}, {"frequency_cm-1": 216, "symmetry": "Au", "relative_intensity": 11, "raman_active": false, "kinetic_energy": "O 71%, Cu 16%"}, {"frequency_cm-1": 225, "symmetry": "Ag", "relative_intensity": null, "raman_active": true, "kinetic_energy": "O 81%, W 19%"}, {"frequency_cm-1": 228, "symmetry": "Ag", "relative_intensity": null, "raman_active": true, "kinetic_energy": "W 72%, O 28%"}, {"frequency_cm-1": 245, "symmetry": "Au", "relative_intensity": 7, "raman_active": false, "kinetic_energy": "O 92%"}, {"frequency_cm-1": 255, "symmetry": "Ag", "relative_intensity": null, "raman_active": true, "kinetic_energy": "O 99%"}, {"frequency_cm-1": 269, "symmetry": "Au", "relative_intensity": 5, "raman_active": false, "kinetic_energy": "O 71%, W 19%"}, {"frequency_cm-1": 295, "symmetry": "Au", "relative_intensity": 30, "raman_active": false, "kinetic_energy": "O 66%, W 18%"}, {"frequency_cm-1": 311, "symmetry": "Ag", "relative_intensity": null, "raman_active": true, "kinetic_energy": "O 95%"}, {"frequency_cm-1": 327, "symmetry": "Au", "relative_intensity": 14, "raman_active": false, "kinetic_energy": "O 85%"}, {"frequency_cm-1": 345, "symmetry": "Ag", "relative_intensity": null, "raman_active": true, "kinetic_energy": "O 92%"}, {"frequency_cm-1": 387, "symmetry": "Ag", "relative_intensity": null, "raman_active": true, "kinetic_energy": "O 96%"}, {"frequency_cm-1": 399, "symmetry": "Au", "relative_intensity": 4, "raman_active": false, "kinetic_energy": "O 96%"}, {"frequency_cm-1": 421, "symmetry": "Au", "relative_intensity": 34, "raman_active": false, "kinetic_energy": "O 92%", "motion": "stretches W–O"}, {"frequency_cm-1": 452, "symmetry": "Au", "relative_intensity": 23, "raman_active": false, "kinetic_energy": "O 79%, Cu 17%"}, {"frequency_cm-1": 478, "symmetry": "Ag", "relative_intensity": null, "raman_active": true, "kinetic_energy": "O 98%"}, {"frequency_cm-1": 544, "symmetry": "Ag", "relative_intensity": null, "raman_active": true, "kinetic_energy": "O 100%", "motion": "stretches W–O"}, {"frequency_cm-1": 570, "symmetry": "Au", "relative_intensity": 72, "raman_active": false, "kinetic_energy": "O 91%", "motion": "stretches W–O"}, {"frequency_cm-1": 669, "symmetry": "Ag", "relative_intensity": null, "raman_active": true, "kinetic_energy": "O 98%", "motion": "stretches W–O"}, {"frequency_cm-1": 758, "symmetry": "Au", "relative_intensity": 42, "raman_active": false, "kinetic_energy": "O 91%", "motion": "stretches W–O and Cu–O"}, {"frequency_cm-1": 791, "symmetry": "Ag", "relative_intensity": null, "raman_active": true, "kinetic_energy": "O 95%", "motion": "stretches W–O and Cu–O"}, {"frequency_cm-1": 792, "symmetry": "Au", "relative_intensity": 100, "raman_active": false, "kinetic_energy": "O 90%", "motion": "stretches W–O"}, {"frequency_cm-1": 801, "symmetry": "Ag", "relative_intensity": null, "raman_active": true, "kinetic_energy": "O 93%", "motion": "stretches W–O"}, {"frequency_cm-1": 872, "symmetry": "Au", "relative_intensity": 20, "raman_active": false, "kinetic_energy": "O 98%", "motion": "stretches W–O"}, {"frequency_cm-1": 914, "symmetry": "Ag", "relative_intensity": null, "raman_active": true, "kinetic_energy": "O 97%", "motion": "stretches W–O"}]}, "ground_state": {"method": "r²SCAN", "program": "our DFT code", "energy_above_hull_meV_per_atom": 27, "magnetic_order_without_4f_moments": "none"}, "notes_on_the_results": {"notes": ["The Born charges, as means over directions and each element's atoms, are 4.89 for Dy, 0.75 for Cu, 5.81 for W and −2.16 for O. A line's dipole needn't follow from the mean Born charges, since their principal values run from 3.84 to 6.01 for Dy, from 0.24 to 1.33 for Cu and from −4.44 to −0.85 for O."]}, "run_times": {"this_property": ["Our DFT code, r²SCAN DFPT Γ-point phonons, permittivity and Born charges with their ground state (12 atoms, 120 k-points, 288-point k-mesh for the field's response in a reduced basis, 640-point k-mesh for the sum of the electric susceptibility): 29 min on 16 vCPUs (Intel Xeon)."]}}